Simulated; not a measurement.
{"formula": "BaTiO3", "space_group": "Pm-3m", "property": "a first look at the mean thermal expansion and, from orthorhombic up, each axis's", "method": {"name": "quasi-harmonic phonons in a learned potential, starting from the crystal as relaxed in r²SCAN", "program": "the learned potential PET-OMat", "settings": {"potential": "PET-OMat"}, "in_general": "The potential, not DFT, relaxes the crystal, whose phonons are calculated with it pulled and pushed. Grüneisen's relation gives the expansion, at the volume of 0 K. A potential's phonons can change erratically with strain. Which axis expands most is often wrong. The potential gives the forces and stresses. Our own scripts relax the crystal and take its compliance and force constants by finite differences, phonopy interpolates those, and the scripts sum over the modes."}, "caution": "Some of these results are doubtful; see the notes after them.", "values": {"mean_linear_thermal_expansion_at_300_K_by_a_learned_potential_in_10⁻⁶/K": null, "mean_linear_thermal_expansion_from_300_to_1000_K_by_a_learned_potential_in_10⁻⁶/K": null, "mean_Grüneisen_parameter_at_300_K_by_a_learned_potential": null, "thermal_pressure_coefficient_at_300_K_by_a_learned_potential_in_MPa/K": null, "Reuss_bulk_modulus_at_300_K_by_a_learned_potential_in_GPa": null, "heat_capacity_at_constant_pressure_at_300_K_by_a_learned_potential_in_J/(K·mol_of_atoms)": null, "thermal_expansion_along_a_at_300_K_by_a_learned_potential_in_10⁻⁶/K": null, "thermal_expansion_along_b_at_300_K_by_a_learned_potential_in_10⁻⁶/K": null, "thermal_expansion_along_c_at_300_K_by_a_learned_potential_in_10⁻⁶/K": null}, "structure": {"cell": {"a": 3.994}, "sites": [["Ba", "1a", 0, 0, 0], ["Ti", "1b", 0.5, 0.5, 0.5], ["O", "3c", 0, 0.5, 0.5]], "relaxed_in": "r²SCAN", "starting_structure": "a calculated one from the Materials Project"}, "notes_on_the_results": {"notes": ["Thermal expansion, quasi-harmonic to first order, in the learned potential PET-OMat, which learned PBE: not settled, since on a structure that the potential relaxed and DFT didn't, the crystal's phonons, averaged over its pulls and pushes, have an imaginary mode of 244i cm⁻¹ at q = (0.03, 0.03, 0.03), which has 54% of its kinetic energy on O. It may be unstable, or turn so under a slight strain, but a potential can also invent such a mode. Here q is in the reciprocal axes of the conventional cell."]}, "run_times": {"this_calculation": ["The learned potential PET-OMat, relaxation (5 atoms): 11 s on 4 vCPUs (AMD EPYC).", "The learned potential PET-OMat, relaxation, and quasi-harmonic phonons in supercells (5-atom unit cell): 49 s on 4 vCPUs (AMD EPYC).", "Together these used 4.0 vCPU-minutes."]}}